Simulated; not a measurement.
{"formula": "ZnSnAsP", "space_group": "I2_12_12_1", "property": "lattice thermal conductivity", "of": {"temperature_K": 300}, "method": {"name": "the phonons' Boltzmann equation with three-phonon, four-phonon and isotope scattering, and wave-like tunnelling between branches, on forces from r²SCAN", "program": "The DFT code, phono3py 4.13 and FourPhonon 1.3, with our own scripts for the force constants", "known_error": "In our test of r²SCAN near 300 K on 44 crystals that are bonded in three dimensions, it lay typically 13% above single crystals' measured values and 50% above polycrystals', and one in ten was off by a factor of 2."}, "notes": ["As and P are ordered here on sites with like surroundings, over which a real sample may mix them at random. The conductivity is the ordered model's. Scattering by disorder is left out, so the disordered alloy's may be several times lower, above all where it mixes unlike masses.", "The conductivity is a mean over directions, for the perfect lattice as it is at 0 K, whether or not that survives to this temperature.", "The force constants were fitted to the forces in 178 randomly displaced supercells, with Born charges found by perturbation theory with r²SCAN.", "The strongest bonds set the cubic forces' share, which says little of a loosely held atom.", "The carriers' medians are weighted by the heat that each mode carries, and that of the free path needn't be the product of the other two. These medians follow whichever modes still carry the heat, so more scattering can raise them.", "Branches are counted from the lowest at each wavevector.", "The phonons' mesh has 1,430 wavevectors, and a listed mode's share of the heat is that of all its equivalent wavevectors together. The modes nearest Γ also stand for the longer waves that the mesh misses, so their shares, and those of the lowest frequencies, depend on the mesh.", "The grains' walls are taken to scatter every phonon. The values by axis within one grain have the bulk crystal's tunnelling.", "Wavevectors q are in the reciprocal axes of the conventional cell.", "The values leave out spin–orbit coupling."], "structure": {"cell": {"a": 5.737, "b": 5.766, "c": 11.557}, "sites": [["Zn", "4c", 0, 0.25, 0.1164], ["Sn", "4c", 0, 0.25, 0.6236], ["As", "4a", 0.779, 0, 0.25], ["P", "4b", 0.25, 0.0169, 0]], "relaxed_in": "r²SCAN", "starting_structure": "a calculated one, made by putting other elements into a structure from the Materials Project or the Crystallography Open Database and relaxing it with the learned potential PET-OMat"}, "values": {"conductivity_W_per_m_K": 24, "conductivity_by_axis_W_per_m_K": {"a": 24, "b": 25, "c": 23}, "isotopically_pure_conductivity_W_per_m_K": 25, "conductivity_in_100_nm_grains_W_per_m_K": 6.4, "conductivity_by_axis_within_one_100_nm_grain_W_per_m_K": {"a": 6.5, "b": 6.8, "c": 5.8}, "frequency_below_which_heat_is_carried_in_100_nm_grains_cm-1": {"50%": 61, "90%": 119}, "percent_of_heat_by_the_lowest_three_branches_in_100_nm_grains": 60, "lattice_thermal_diffusivity_mm2_per_s": 15, "isochoric_heat_capacity_MJ_per_m3_K": 1.6, "heat_carriers": {"median_free_path_nm": 700, "median_speed_km_per_s": 2.6, "median_lifetime_ps": 250, "percent_of_heat_capacity_that_carries_half_the_heat": 0.53}, "frequency_below_which_heat_is_carried_cm-1": {"50%": 35, "90%": 83}, "percent_of_heat_by_frequency_cm-1": {"0 to 20": 12, "20 to 40": 50, "40 to 60": 20, "60 to 80": 7, "80 to 100": 5, "100 to 120": 3, "over 120": 3}, "percent_of_heat_by_branch": {"1": 34, "2": 25, "3": 27, "4": 1, "5": 1, "6": 1, "7 to 24": 9}, "modes_that_carry_the_most_heat": [{"branch": 3, "at": "q = (1/13, 1/11, 0)", "equivalent_wavevectors": 4, "frequency_cm-1": 34, "speed_km_per_s": 4.8, "lifetime_ps": 460, "percent_of_heat": 4.1}, {"branch": 3, "at": "q = (1/13, 0, 1/5)", "equivalent_wavevectors": 4, "frequency_cm-1": 35, "speed_km_per_s": 4.7, "lifetime_ps": 340, "percent_of_heat": 3.1}, {"branch": 3, "at": "q = (0, 1/11, 0)", "equivalent_wavevectors": 2, "frequency_cm-1": 24, "speed_km_per_s": 4.5, "lifetime_ps": 620, "percent_of_heat": 3.0}, {"branch": 3, "at": "q = (0, 0, 1/5)", "equivalent_wavevectors": 2, "frequency_cm-1": 26, "speed_km_per_s": 4.5, "lifetime_ps": 510, "percent_of_heat": 2.9}, {"branch": 3, "at": "q = (1/13, 0, 0)", "equivalent_wavevectors": 2, "frequency_cm-1": 20, "speed_km_per_s": 4.4, "lifetime_ps": 720, "percent_of_heat": 2.7}, {"branch": 3, "at": "q = (0, 1/11, 1/5)", "equivalent_wavevectors": 4, "frequency_cm-1": 38, "speed_km_per_s": 4.7, "lifetime_ps": 230, "percent_of_heat": 2.2}, {"branch": 1, "at": "q = (1/13, 1/11, 0)", "equivalent_wavevectors": 4, "frequency_cm-1": 15, "speed_km_per_s": 2.2, "lifetime_ps": 800, "percent_of_heat": 1.6}, {"branch": 2, "at": "q = (1/13, 1/11, 1/5)", "equivalent_wavevectors": 8, "frequency_cm-1": 23, "speed_km_per_s": 2.6, "lifetime_ps": 320, "percent_of_heat": 1.6}], "heat_capacity_weighted_anharmonic_linewidth_percent_of_frequency": 0.86, "cubic_forces_at_classical_thermal_displacements_percent_of_harmonic": 17, "four_phonon_percent_of_heat_carrying_phonons_scattering": 11, "tunnelling_percent_of_conductivity": 0}, "measured": ["Measured on ZnSnPAs (alloy, I-42d): thermal conductivity 2.3 W/(m K) (300 K, flash thermal diffusivity)."], "ground_state": {"method": "r²SCAN", "program": "dft", "energy_above_hull_meV_per_atom": 5, "magnetic_order": "none"}, "notes_on_the_results": {"notes": ["The conductivity would be 12% higher without four-phonon scattering, and 1% lower in the relaxation-time approximation.", "Our own correction for the longest sound waves, which phono3py's mesh samples poorly, gives 13% of the conductivity.", "By the fitted force constants, the lowest optical mode at Γ is 75 cm⁻¹, with 43% of its kinetic energy on Sn, 32% on Zn and 15% on As; and the lowest mode of the waves that double the cell, at q = (1/2, 1/2, 0), is 54 cm⁻¹, with 42% of its kinetic energy on As, 36% on Sn and 21% on Zn.", "A separate calculation of its harmonic spectrum, by frozen waves, found no imaginary mode at its own wavevectors.", "The remaining notes are on the crystal's structure and ground state.", "At its size, the gap in r²SCAN is typically 20 to 40% too narrow, by our tests, and can be under half the real one."]}, "run_times": {"this_property": ["Drawing of randomly displaced supercells: 1 s on 4 vCPUs (AMD EPYC).", "r²SCAN single point, 100 runs: from 7 s (32 atoms, 12 k-points) to 19 s (40 atoms, 12 k-points) on 16 vCPUs, summing to 18 min.", "r²SCAN single point, 82 runs: from 12 s (24 atoms, 9 k-points) to 30 s (24 atoms, 18 k-points) on 4 vCPUs (AMD EPYC), summing to 29 min.", "r²SCAN DFPT permittivity and Born charges with their ground state (8 atoms, 200 k-points, further k-points of its own for the field's response): 98 s on 16 vCPUs (AMD EPYC).", "phono3py and FourPhonon, phonon Boltzmann transport with three-phonon scattering and randomly sampled four-phonon processes, after a fit of force constants to given forces (8 atoms, 1,430 three-phonon q-points): 4.8 min on 16 vCPUs (Intel Xeon).", "Together these used 8.5 vCPU-hours."]}}